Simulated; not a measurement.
{"film": "Mo", "face": "Mo(110)", "precursor": "MoH2(EtCp)2", "co_reactants": ["HI", "H2"], "abbreviations": {"EtCpH": "1-ethylcyclopentadiene, C7H10", "EtCp": "ethylcyclopentadienyl, C7H9"}, "about": "A calculated cycle of thermal atomic layer deposition (ALD), in growth on one face of the film itself, so it says nothing of nucleation on another material. Its values are calculated, and use a measurement only where they say so. The precursor and the process may never have been tried, and volatility wasn't calculated. * marks an adsorbed species, (g) a gas and (s) a solid. Formulas show which atoms are joined, and no multiple bonds.", "caveat": "In rev-vdW-DF2's tests of this slab with Cl, CO and an adatom, a finer k-mesh than the energies' moved an energy of adsorption by up to 0.03 eV (1.5%), a wider cell (where the site was the same) by 0.02 eV (0.8%), and more held layers by 0.02 eV (0.9%), where the percentages are of those energies' mean size. ", "series": ["Thermal ALD on Mo(110) with HI and then H2, in which the metal's precursor changes", "Thermal ALD on Mo(110) from MoH2(EtCp)2, in which the co-reactant changes", "Thermal ALD from MoH2(EtCp)2 and HI and then H2, in which the film or its face changes"], "conditions": "MoH2(EtCp)2 at 10 Pa for 2 s, then HI at 100 Pa for 10 s, then H2 at 100 Pa for 10 s, each followed by 5 s in vacuum.", "method": {"slab": "The slab was cut from the crystal at rev-vdW-DF2's lattice (a = 3.149 Å), and is 6.7 Å thick, with its lowest 50% of atoms held.", "dft": "Plane-wave PAW DFT in our DFT code. Each adsorbed fragment and each step was calculated alone on a slab about 11 to 14 Å wide. Learned potentials proposed poses and paths, and rev-vdW-DF2 gave the structures and the adsorbates' harmonic vibrations. r²SCAN+rVV10, optB88-vdW and RPBE are single points on those. optB88-vdW is close kin to rev-vdW-DF2, so their agreement shows little. RPBE has no dispersion, and can leave a molecule unbound on those structures, which acts as a false barrier to its landing, so its kinetics means little for bulky precursors.", "network": "The steps were listed by rule: the loss of each ligand, the scissions of small fragments, chosen transfers of H and of ligands, and the ways to volatile products. A step outside that list may be faster. A metal complex or silane that any of our cycles doses is taken only in the pose in which it lands, even where a step makes it on the face. Some have a form that is lower by 0.2 to about 2 eV, so such a step can be far too slow. A larger ligand breaks down only by the one or two routes that a rough search with the learned potential PET-MAD found easiest, and takes H in one order. That choice matters: for one Ru precursor, adding other cycles' carbon fragments cut the growth 7 to 600 times, and the precursor's own deposition thousands of times.", "rates": "Harmonic transition-state theory, on the adsorbates' own modes less a saddle's lowest, with those under 50 cm⁻¹ raised to that, and ideal gases with their full entropy. There's no tunnelling, and equivalent paths count once. Diffusion and a molecule's landing in its adsorbed state are assumed to have no barrier. An atom joins or leaves a solid, with no barrier, as a bare adatom. On a flat face a lone one usually lies well above the solid, so the last ligand may leave more easily at a real step or island. A metal atom can also do so with one of the face's O, as at a kink, and in a further run with one halogen. Either can give etching, which may or may not be real. Where DFT's layers of a compound film's own elements, or of Al or Zn, gather into islands, atoms also pass straight between those and the solids, which can speed etching as well as growth, though a step's values are a lone adatom's. Other atoms first have to leave theirs.", "simulation": "Our own mean-field rate equations, with 15 sites a nm² and nothing fitted to measurements, ran from the clean face for up to 100 cycles. Residues can go on building up for thousands, so even a growth that isn't marked as still changing may later fall, or stop. By-products never return, one with a metal, Si or B but no C or H leaves no faster than its vapour pressure in that functional allows (where it isn't also a reactant, and the calculated solids and 100 Pa of O2 can make it up; RPBE's is often many powers of ten above the others', and can give false etching), and the face keeps its structure. In a cycle, residues stay on top and block the face, and a solid that their chemical potentials favour is only noted. The precursor was also run by itself, on the steps that all its cycles on this face share, and once more with its metal's carbides, nitrides, oxides and phosphides free to grow and one atomic layer of the film within reach. Any carbon of its own can also become graphite, with no barrier, in a third such run, and in no other. In those three its own O, and its N except on a nitride, are crowded as its other fragments are. No other solid has a surface of its own, so the model can miss the growth of an oxide that ends a real window. The cycles ended sooner only where they repeated exactly, or were very slow to integrate. Any others are marked as still changing if their deposit varied by over 5% plus 0.005 atoms a nm² in the last 30, unless they swing. A swing's mean can depend on the time steps. Bare foreign adatoms that are under 1e-20 a site name no solid, unless the face also holds islands of them, or bare carbon chains.", "crowding": "A fragment's binding weakens as in DFT's layers of it, or of one with the same two or more atoms other than H, and steeply beyond the densest, which a small cell can make too sharp for a large ligand. Any other, and NH3, is raised by the layer's spreading pressure times its van der Waals footprint, and if it's volatile by at most its binding. Any attraction in DFT's layers is left out, unless single atoms gather into islands. A gas with a calculated vapour pressure counts as volatile above 1e-4 Pa, a sharp switch that can itself start or stop the growth. Only this cycle's own layers lend their curves, so another cycle on this face may crowd the same fragment differently. A molecule that may lie on top of the layer takes almost no room, so one that evaporates slowly can pile up past a layer. A metal complex's saddle is raised as its reactants are, and any other by the mean of its two sides. There are no hydrogen bonds between unlike species, so NH3 and H2O are hindered too much. In 5678 of our rev-vdW-DF2 calculations of a fragment or a saddle in a layer of another, made after this rule was chosen, the mean rise was 0.52 eV, and 0.80 eV by this rule, whose mean error was 0.50 eV (77% of the rises' mean size). 40% of those layers were of O, CO, Cl or F, and 75% on pure metals. A full layer can jam, since a step's products need their whole size in it, which can give a false lack of growth. Growth can be very sensitive to those sizes: making one residue 7% smaller cut one cycle's a hundredfold, and giving fragments that differ only in H their own sizes, in place of one, moved some onsets by over 200 K, in several functionals alike. The model also assumes that H crowds only H, that bare metal atoms crowd only each other, that a co-reactant's own O, N, halogen, Si, B, Al or Zn species crowd only each other (but for O beside a halide or oxide precursor), and that all the rest crowd each other. In DFT's layers those groups do crowd each other. The assumption stands in for a real layer's defects and for reactions on top of it, so the groups' amounts can add up to more than a real face holds. One further run has a single group. Where a layer was calculated in two cells, and its lone fragment binds more strongly in the wider one than in the narrower, that gain counts as part of the crowding here, also for the fragments that take its curve, and so isn't in the printed steps."}, "checks_against_measurements": ["This model missed our pass mark against published processes (70% of each outcome right, and temperatures within 50 K, better than guessing their median and 75% in order). So did an earlier version, whose cases guided its changes. It ran at its own doses, on flat faces, and is fitted to no case, but wasn't built blind to any. Growth counted, self-limited or not, at any temperature that the paper tried, unless one foreign solid stayed favoured. The figures are rev-vdW-DF2's. Its new cases are too few for a pass. Of 6 processes that grew the metal, it grew it in 3, but all of those are just old cases with one more dose. In 6 that grew an oxide or a nitride, it grew no metal, but nothing else either. For 7 precursors, its temperatures of decomposition were a mean 219 K from the published ones (42% of the absolute temperature; +162 K with its sign), or 120 K (23%; +40 K) if their carbon can become graphite, against 85 K for guessing their median. Many of the published ones are only upper bounds, and one is disputed. On the old cases, which are no test of the changes, it grew the metal in 19 of the 24 that did (RPBE in 4, and rev-vdW-DF2 in 2 if every adsorbate crowds every other), and wrongly in 3 of the 11 that didn't. It was off by 78 K (16%; +58 K) in 18 lowest reported temperatures of growth, against 47 K for guessing, and by 267 K (50%; +255 K) in 8 of decomposition, or 126 K (24%; +37 K) with graphite, against 86 K. Temperatures outside 50 to 650 °C count as those ends, and without graphite 9 of the 15 precursors didn't decompose below 650 °C. Most of the processes that grew the metal burn the ligands of Ru, Rh or Ir, and none confirms the model's growth from a chloride, or of a silicide or an aluminide.", "Against the tabulated enthalpies of 26 whole reactions of 12 precursors (halides, carbonyls and RuO₄), for each molecule of precursor, the mean absolute error was 1.57 eV (47% of the mean size) in rev-vdW-DF2, 1.59 (47%) in r²SCAN+rVV10, 1.94 (57%) in optB88-vdW and 1.76 (52%) in RPBE. Every one was too far uphill in every method, so the methods' spread doesn't show this error. VASP repeated three of them in all but RPBE, and was a further 0.05 to 0.36 eV uphill (2% to 13% of the error). In rev-vdW-DF2, 93 differences between them of over 0.3 eV (5.1 on average) were 15% off, and 95% had the right sign. So rev-vdW-DF2 missed our pass mark (0.5 eV and 15%). For 3 that burn two precursors' ligands, the mean absolute error was 5.53 eV (8.9% of the mean size) in rev-vdW-DF2, 4.46 (7.1%) in r²SCAN+rVV10, 5.67 (9.1%) in optB88-vdW and 4.88 (7.8%) in RPBE. So rev-vdW-DF2 missed our pass mark (the same).", "Against 15 barriers of small molecules on Ru, Rh, Ir and NiAl, derived from measurements (three are those of functionals that match molecular beams, one of them RPBE), the mean absolute error was 0.41 eV (46% of the mean size) in rev-vdW-DF2, 0.50 (55%) in r²SCAN+rVV10, 0.35 (39%) in optB88-vdW and 0.16 (18%) in RPBE. On average rev-vdW-DF2 put the 7 from the gas 0.56 eV (77%) too low, the 5 splittings on the surface 0.29 eV (31%) too low and the 3 recombinations 0.28 eV (22%) too high. In rev-vdW-DF2, 29 differences between them of over 0.2 eV (0.87 on average) were 58% off, and 86% had the right sign. So rev-vdW-DF2 missed our pass mark (0.2 eV and 25%, with differences under 50% off and 85% right in sign). RPBE met it. Trends between faces are barely tested. No measured case had a halogen, a precursor or a large ligand, or was on Mo or a silicide.", "Against 9 binding energies of H, O and small molecules on Ru, Rh and Ir, derived from measurements, the mean absolute error was 0.33 eV (29% of the mean size) in rev-vdW-DF2, 0.49 (43%) in r²SCAN+rVV10, 0.33 (29%) in optB88-vdW and 0.29 (25%) in RPBE. In rev-vdW-DF2, all of them were too strong. RPBE's error is mostly that of NH₃ and two alkanes, which it binds too weakly or not at all. In rev-vdW-DF2, 7 differences between them of over 0.2 eV (0.61 on average) were 25% off, and 100% had the right sign. So rev-vdW-DF2 missed our pass mark (0.2 eV and 25%, with differences under 50% off and 85% right in sign). Trends between faces are barely tested. No measured case had a halogen, a precursor or a large ligand, or was on Mo or a compound."], "this_network": {"fragments": 69, "steps": {"with a saddle": 86, "with no saddle on their lowest proposed path": 1, "with an estimated top": 5, "dropped, since a fragment of theirs falls apart by itself": 3}, "layers": 8}, "how_steps_are_given": "Each functional's list is the reaction energy and the barrier (electronic, in eV), and log10 of the rate constant per second at 200, 300 and 400 °C. All are for the bare face, and count from reactants that lie apart, so crowding changes them. A rate is the constant times each reactant's coverage, and a landing's is for one site at its dose's pressure. The bonds and the prefactor are rev-vdW-DF2's, and the prefactor goes with the electronic barrier at 300 °C. The lists of fastest steps rank only scissions, chosen transfers and desorption, and not additions or most other reverse steps, which may be faster.", "cycle": {"simulation": "rev-vdW-DF2's at 400 °C", "outcome": "no growth of Mo, with solid MoC favoured", "route": "A closed route for one unit of film, which doesn't run at any useful rate. It's pieced together from the commonest steps in any of that simulation's cycles, with a preference for taking up a co-reactant and for ordinary by-products. On balance this route takes up no HI.", "net": {"reaction": "MoH2(EtCp)2(g) + 4 H2(g) → Mo(s) + 7 C2H4(g)", "electronic energy, and free energy at 200, 300 and 400 °C with each gas at 1 bar, in eV": {"rev-vdW-DF2": [2.51, 0.55, 0.05, -0.43], "r²SCAN+rVV10": [2.62, 0.65, 0.15, -0.32], "optB88-vdW": [2.27, 0.3, -0.2, -0.67], "RPBE": [0.84, -1.12, -1.62, -2.1]}, "agreement": "The functionals disagree on the sign at 300 °C, where they differ by up to 1.77 eV, or 350% of its mean size.", "by_other_methods": {"about": "Enthalpy at 298 K, partly from measurement. The gases and the solid's free atoms are in each method, in Gaussians, with rev-vdW-DF2's vibrations. The atoms condense by their elements' measured enthalpies of sublimation (CRC Handbook, 2000), and a compound forms from its elements in rev-vdW-DF2. It has no spin–orbit coupling, whose lowering of a heavy atom would put deposition further downhill. No rate or simulation uses it. Against the tabulated enthalpies of 12 reductions of gaseous halides and oxides by H₂, the mean absolute error was 0.46 eV (20% of the mean size) in ωB97M-V, 0.55 (23%) in ωB97M(2) and 0.35 (15%) in CCSD(T). So ωB97M-V missed our pass mark (0.5 eV and 15%). On the 26 reactions by which the slabs' methods were checked, the mean absolute error was 0.72 eV (21% of the mean size) in ωB97M-V, 0.85 (25%) in ωB97M(2) and 0.32 (9.4%) in CCSD(T). On the 3 that burn ligands, the mean absolute error was 1.68 eV (2.7% of the mean size) in ωB97M-V, 1.68 (2.7%) in ωB97M(2) and 0.32 (2.1%) in CCSD(T) (on the 1 that gave a value). No scored case had Rh or Ir.", "enthalpy_at_25_°C_eV": {"CCSD(T)": 2.12, "ωB97M-V": 1.86, "ωB97M(2)": 2.65}}}, "doses": [{"dose": "MoH2(EtCp)2", "sum": "MoH2(EtCp)2(g) → Mo(s) + 2 CCCHCHCCC* + 8 H2(g)", "steps": [{"step": "MoH2(EtCp)2(g) → MoH2(EtCp)2*", "rev-vdW-DF2": [-4.77, 0.0, 3.7, 3.6, 3.6], "r²SCAN+rVV10": [-5.22, 0.0, 3.7, 3.6, 3.6], "optB88-vdW": [-4.59, 0.0, 3.7, 3.6, 3.6], "RPBE": [-2.17, 0.0, 3.7, 3.6, 3.6]}, {"step": "MoH2(EtCp)2* → MoH(EtCp)2* + H*, with no saddle by assumption", "note": "Many starts of MoH2(EtCp)2* fell apart as they relaxed on the learned potential PET-MAD, so the simulation lets it split and rejoin with no saddle, beside any path that has one. DFT didn't test that.", "reaction_energy_eV": {"rev-vdW-DF2": -0.23, "r²SCAN+rVV10": -0.28, "optB88-vdW": -0.23, "RPBE": 0.01}}, {"step": "MoH(EtCp)2* → Mo(EtCp)2* + H*", "rev-vdW-DF2": [-0.23, 0.12, 12.3, 12.5, 12.7], "r²SCAN+rVV10": [-0.26, 0.16, 11.9, 12.2, 12.3], "optB88-vdW": [-0.21, 0.11, 12.5, 12.6, 12.7], "RPBE": [-0.17, 0.04, 13.0, 13.1, 13.1], "bonds_at_the_saddle": "Mo–H 2.50 Å", "log10_prefactor": 13.6}, {"step": "Mo(EtCp)2* → Mo(cyclo[C(CHCH3)CHCHCHCH])(EtCp)* + H*", "rev-vdW-DF2": [-0.56, 0.54, 8.2, 9.1, 9.7], "r²SCAN+rVV10": [-0.62, 0.57, 8.0, 8.8, 9.5], "optB88-vdW": [-0.51, 0.59, 7.7, 8.6, 9.3], "RPBE": [-0.56, 0.56, 8.0, 8.9, 9.5], "bonds_at_the_saddle": "C–H 1.57 Å", "log10_prefactor": 13.8}, {"step": "Mo(cyclo[C(CHCH3)CHCHCHCH])(EtCp)* → Mo(EtCp)* + cyclo[C(CHCH3)CHCHCHCH]*", "rev-vdW-DF2": [-0.08, 0.56, 7.5, 8.5, 9.3], "r²SCAN+rVV10": [-0.16, 0.6, 7.1, 8.2, 9.0], "optB88-vdW": [0.02, 0.51, 8.0, 9.0, 9.6], "RPBE": [0.46, 0.49, 8.3, 9.2, 9.8], "bonds_at_the_saddle": "Mo–C 3.19 Å", "log10_prefactor": 13.5}, {"step": "Mo(EtCp)* → Mo(cyclo[C(CHCH3)CHCHCHCH])* + H*", "rev-vdW-DF2": [-0.63, 0.27, 11.0, 11.3, 11.5], "r²SCAN+rVV10": [-0.76, 0.28, 10.9, 11.2, 11.5], "optB88-vdW": [-0.54, 0.33, 10.3, 10.7, 11.1], "RPBE": [-0.39, 0.36, 10.0, 10.5, 10.8], "bonds_at_the_saddle": "C–H 1.48 Å", "log10_prefactor": 13.7}, {"step": "Mo(cyclo[C(CHCH3)CHCHCHCH])* → Mo* + cyclo[C(CHCH3)CHCHCHCH]*", "rev-vdW-DF2": [-0.04, 0.18, 11.1, 11.5, 11.7], "r²SCAN+rVV10": [-0.01, 0.22, 10.6, 11.0, 11.4], "optB88-vdW": [-0.12, 0.12, 11.7, 12.0, 12.2], "RPBE": [-0.2, 0.11, 11.9, 12.1, 12.2], "bonds_at_the_saddle": "Mo–C 3.06 Å", "log10_prefactor": 13.0}, {"step": "cyclo[C(CHCH3)CHCHCHCH]* → cyclo[C(CHCH2)CHCHCHCH]* + H*", "times": "2", "rev-vdW-DF2": [-0.79, 0.33, 10.6, 11.0, 11.3], "r²SCAN+rVV10": [-0.88, 0.3, 10.9, 11.2, 11.5], "optB88-vdW": [-0.74, 0.41, 9.8, 10.3, 10.7], "RPBE": [-0.67, 0.39, 10.0, 10.5, 10.9], "bonds_at_the_saddle": "C–H 1.51 Å", "log10_prefactor": 13.9}, {"step": "cyclo[C(CHCH2)CHCHCHCH]* → cyclo[C(CHCH)CHCHCHCH]* + H*", "times": "2", "rev-vdW-DF2": [-0.38, 0.72, 6.7, 7.8, 8.6], "r²SCAN+rVV10": [-0.45, 0.72, 6.7, 7.8, 8.6], "optB88-vdW": [-0.33, 0.79, 5.9, 7.1, 8.0], "RPBE": [-0.32, 0.76, 6.2, 7.4, 8.2], "bonds_at_the_saddle": "C–H 1.45 Å", "log10_prefactor": 14.1}, {"step": "cyclo[C(CHCH)CHCHCHCH]* → cyclo[C(CHC)CHCHCHCH]* + H*", "times": "2", "rev-vdW-DF2": [-0.25, 0.64, 7.3, 8.4, 9.1], "r²SCAN+rVV10": [-0.31, 0.71, 6.6, 7.8, 8.6], "optB88-vdW": [-0.25, 0.63, 7.5, 8.5, 9.2], "RPBE": [-0.24, 0.62, 7.5, 8.6, 9.3], "bonds_at_the_saddle": "C–H 1.72 Å", "log10_prefactor": 14.0}, {"step": "cyclo[C(CHC)CHCHCHCH]* → cyclo[C(CC)CHCHCHCH]* + H*", "times": "2", "rev-vdW-DF2": [-0.19, 0.79, 6.1, 7.4, 8.3], "r²SCAN+rVV10": [-0.27, 0.79, 6.1, 7.3, 8.2], "optB88-vdW": [-0.15, 0.85, 5.4, 6.8, 7.8], "RPBE": [-0.15, 0.84, 5.6, 6.9, 7.9], "bonds_at_the_saddle": "C–H 1.52 Å", "log10_prefactor": 14.3}, {"step": "cyclo[C(CC)CHCHCHCH]* → CHCHCHCHCCC*", "times": "2", "rev-vdW-DF2": [-0.13, 0.93, 4.0, 5.6, 6.8], "r²SCAN+rVV10": [-0.21, 0.94, 3.9, 5.6, 6.7], "optB88-vdW": [-0.09, 0.98, 3.5, 5.3, 6.5], "RPBE": [-0.11, 0.97, 3.6, 5.3, 6.5], "bonds_at_the_saddle": "C–C 2.00 Å", "log10_prefactor": 13.8}, {"step": "CHCHCHCHCCC* → CCHCHCHCCC* + H*", "times": "2", "rev-vdW-DF2": [-0.43, 0.42, 9.8, 10.4, 10.9], "r²SCAN+rVV10": [-0.51, 0.44, 9.7, 10.3, 10.8], "optB88-vdW": [-0.43, 0.45, 9.5, 10.2, 10.7], "RPBE": [-0.44, 0.44, 9.6, 10.3, 10.8], "bonds_at_the_saddle": "C–H 1.55 Å", "log10_prefactor": 14.1}, {"step": "CCHCHCHCCC* → CCCHCHCCC* + H*", "times": "2", "rev-vdW-DF2": [-0.52, 0.51, 8.5, 9.3, 9.8], "r²SCAN+rVV10": [-0.63, 0.48, 8.8, 9.5, 10.0], "optB88-vdW": [-0.48, 0.57, 7.9, 8.8, 9.4], "RPBE": [-0.45, 0.61, 7.4, 8.4, 9.1], "bonds_at_the_saddle": "C–H 1.51 Å", "log10_prefactor": 13.8}, {"step": "2 H* → H2*, with no saddle by assumption", "times": "8", "note": "Many starts of H2* fell apart as they relaxed on the learned potential PET-MAD, so the simulation lets it split and rejoin with no saddle, beside any path that has one. DFT didn't test that.", "reaction_energy_eV": {"rev-vdW-DF2": 1.01, "r²SCAN+rVV10": 1.13, "optB88-vdW": 0.99, "RPBE": 0.95}}, {"step": "H2* → H2(g)", "times": "8", "rev-vdW-DF2": [0.4, 0.4, 10.5, 11.1, 11.6], "r²SCAN+rVV10": [0.49, 0.49, 9.5, 10.3, 10.9], "optB88-vdW": [0.35, 0.35, 11.0, 11.6, 11.9], "RPBE": [0.21, 0.21, 12.6, 12.8, 13.0], "log10_prefactor": 14.7}, {"step": "Mo* → Mo(s)", "reaction_energy_eV": {"rev-vdW-DF2": -1.12, "r²SCAN+rVV10": -1.18, "optB88-vdW": -1.03, "RPBE": -0.99}}]}, {"dose": "H2", "sum": "2 CCCHCHCCC* + 12 H2(g) → 7 C2H4(g)", "steps": [{"step": "CCCHCHCCC* → CCHCHCC* + C2*", "times": "2", "rev-vdW-DF2": [-0.55, 1.05, 2.3, 4.2, 5.5], "r²SCAN+rVV10": [-0.58, 1.12, 1.5, 3.5, 5.0], "optB88-vdW": [-0.6, 1.03, 2.5, 4.3, 5.7], "RPBE": [-0.58, 1.09, 1.8, 3.8, 5.2], "bonds_at_the_saddle": "C–C 2.22 Å", "log10_prefactor": 13.4}, {"step": "CCHCHCC* → CHCC* + CHC*", "times": "2", "rev-vdW-DF2": [-0.28, 1.07, 2.7, 4.6, 5.9], "r²SCAN+rVV10": [-0.41, 1.03, 3.1, 4.9, 6.1], "optB88-vdW": [-0.2, 1.16, 1.7, 3.7, 5.1], "RPBE": [-0.21, 1.17, 1.6, 3.6, 5.1], "bonds_at_the_saddle": "C–C 1.90 Å", "log10_prefactor": 13.9}, {"step": "CHCC* → C2* + CH*", "times": "2", "rev-vdW-DF2": [-0.85, 0.48, 8.3, 9.1, 9.8], "r²SCAN+rVV10": [-0.97, 0.49, 8.2, 9.1, 9.7], "optB88-vdW": [-0.89, 0.47, 8.4, 9.2, 9.8], "RPBE": [-0.89, 0.48, 8.3, 9.2, 9.8], "bonds_at_the_saddle": "C–C 1.95 Å", "log10_prefactor": 13.4}, {"step": "H2(g) → H2*", "times": "12", "rev-vdW-DF2": [-0.4, 0.0, 5.8, 5.7, 5.7], "r²SCAN+rVV10": [-0.49, 0.0, 5.8, 5.7, 5.7], "optB88-vdW": [-0.35, 0.0, 5.8, 5.7, 5.7], "RPBE": [-0.21, 0.0, 5.8, 5.7, 5.7]}, {"step": "H2* → 2 H*, with no saddle by assumption", "times": "12", "note": "Many starts of H2* fell apart as they relaxed on the learned potential PET-MAD, so the simulation lets it split and rejoin with no saddle, beside any path that has one. DFT didn't test that.", "reaction_energy_eV": {"rev-vdW-DF2": -1.01, "r²SCAN+rVV10": -1.13, "optB88-vdW": -0.99, "RPBE": -0.95}}, {"step": "C2* + H* → CHC*", "times": "4", "rev-vdW-DF2": [0.15, 1.15, 1.3, 3.4, 4.9], "r²SCAN+rVV10": [0.21, 1.24, 0.4, 2.6, 4.2], "optB88-vdW": [0.14, 1.19, 0.9, 3.0, 4.6], "RPBE": [0.1, 1.15, 1.3, 3.4, 4.9], "bonds_at_the_saddle": "C–H 1.39 Å", "log10_prefactor": 13.5}, {"step": "CHC* + H* → C2H2*", "times": "6", "rev-vdW-DF2": [0.03, 1.1, 2.0, 4.1, 5.5], "r²SCAN+rVV10": [0.08, 1.2, 1.0, 3.2, 4.8], "optB88-vdW": [0.01, 1.11, 1.9, 4.0, 5.4], "RPBE": [-0.01, 1.1, 2.0, 4.1, 5.5], "bonds_at_the_saddle": "C–H 1.69 Å", "log10_prefactor": 13.8}, {"step": "2 CH* → C2H2*", "rev-vdW-DF2": [0.02, 1.09, 0.9, 3.0, 4.4], "r²SCAN+rVV10": [0.13, 1.2, -0.2, 2.1, 3.7], "optB88-vdW": [0.04, 1.1, 0.8, 2.9, 4.4], "RPBE": [0.05, 1.12, 0.7, 2.8, 4.3], "bonds_at_the_saddle": "C–C 2.02 Å", "log10_prefactor": 12.6}, {"step": "C2H2* + H* → CH2CH*", "times": "7", "rev-vdW-DF2": [1.13, 1.17, -0.2, 2.1, 3.7], "r²SCAN+rVV10": [1.24, 1.27, -1.2, 1.3, 3.0], "optB88-vdW": [1.1, 1.16, -0.1, 2.2, 3.8], "RPBE": [1.1, 1.15, 0.1, 2.3, 3.9], "bonds_at_the_saddle": "C–H 1.18 Å", "log10_prefactor": 12.4}, {"step": "CH2CH* + H* → C2H4*", "times": "7", "rev-vdW-DF2": [0.47, 0.91, 3.4, 5.1, 6.3], "r²SCAN+rVV10": [0.52, 0.99, 2.6, 4.4, 5.8], "optB88-vdW": [0.44, 0.92, 3.3, 5.1, 6.3], "RPBE": [0.41, 0.89, 3.6, 5.3, 6.5], "bonds_at_the_saddle": "C–H 1.61 Å", "log10_prefactor": 13.1}, {"step": "C2H4* → C2H4(g)", "times": "7", "rev-vdW-DF2": [1.79, 1.79, -2.3, 1.1, 3.4], "r²SCAN+rVV10": [2.04, 2.04, -4.9, -1.0, 1.6], "optB88-vdW": [1.66, 1.66, -0.9, 2.2, 4.4], "RPBE": [0.95, 0.95, 6.7, 8.5, 9.7], "log10_prefactor": 16.9}]}]}, "competing_reactions": {"fastest_steps_of_each_reactant_and_ligand": {"MoH2(EtCp)2*": [{"step": "MoH2(EtCp)2* → MoH(EtCp)2* + H*, with no saddle by assumption", "values": "as above"}, {"step": "MoH2(EtCp)2* → MoH(EtCp)2* + H*", "rev-vdW-DF2": [-0.23, 0.16, 12.0, 12.3, 12.4], "r²SCAN+rVV10": [-0.28, 0.18, 11.8, 12.1, 12.3], "optB88-vdW": [-0.23, 0.16, 12.0, 12.2, 12.4], "RPBE": [0.01, 0.21, 11.4, 11.8, 12.0], "bonds_at_the_saddle": "Mo–H 2.29 Å", "log10_prefactor": 13.6}, {"step": "MoH2(EtCp)2* → MoH2(cyclo[C(CHCH3)CHCHCHCH])(EtCp)* + H*", "rev-vdW-DF2": [-0.75, 0.3, 10.7, 11.0, 11.3], "r²SCAN+rVV10": [-0.9, 0.3, 10.7, 11.1, 11.3], "optB88-vdW": [-0.67, 0.35, 10.2, 10.6, 11.0], "RPBE": [-0.26, 0.48, 8.8, 9.5, 10.0], "bonds_at_the_saddle": "C–H 1.46 Å", "log10_prefactor": 13.7}, {"step": "MoH2(EtCp)2* → MoH2(EtCp)2(g)", "rev-vdW-DF2": [4.77, 4.77, -33.8, -24.7, -18.4], "r²SCAN+rVV10": [5.22, 5.22, -38.6, -28.7, -21.8], "optB88-vdW": [4.59, 4.59, -31.9, -23.1, -17.0], "RPBE": [2.17, 2.17, -6.1, -1.9, 1.1], "log10_prefactor": 17.2}], "HI*": [{"step": "HI* → H* + I*", "rev-vdW-DF2": [-2.44, 0.02, 12.4, 12.4, 12.4], "r²SCAN+rVV10": [-2.66, 0.01, 12.4, 12.4, 12.4], "optB88-vdW": [-2.44, 0.03, 12.3, 12.3, 12.3], "RPBE": [-2.37, 0.04, 12.1, 12.1, 12.2], "bonds_at_the_saddle": "I–H 1.74 Å", "log10_prefactor": 12.5}, {"step": "HI* → HI(g)", "rev-vdW-DF2": [0.91, 0.91, 5.8, 7.4, 8.5], "r²SCAN+rVV10": [1.01, 1.01, 4.8, 6.6, 7.8], "optB88-vdW": [0.89, 0.89, 6.1, 7.6, 8.7], "RPBE": [0.32, 0.32, 12.2, 12.6, 12.9], "log10_prefactor": 15.4}], "H2*": [{"step": "H2* → 2 H*", "rev-vdW-DF2": [-1.01, 0.07, 12.9, 12.9, 13.0], "r²SCAN+rVV10": [-1.13, 0.05, 13.0, 13.1, 13.1], "optB88-vdW": [-0.99, 0.09, 12.7, 12.8, 12.8], "RPBE": [-0.95, 0.07, 12.9, 12.9, 12.9], "bonds_at_the_saddle": "H–H 1.02 Å", "log10_prefactor": 13.5}, {"step": "H2* → H2(g)", "values": "as above"}], "(EtCp)*": [{"step": "(EtCp)* → cyclo[C(CHCH3)CHCHCHCH]* + H*", "rev-vdW-DF2": [-0.65, 0.12, 12.7, 12.7, 12.7], "r²SCAN+rVV10": [-0.78, 0.1, 12.9, 12.9, 12.9], "optB88-vdW": [-0.57, 0.17, 12.2, 12.3, 12.4], "RPBE": [-0.25, 0.35, 10.3, 10.8, 11.1], "bonds_at_the_saddle": "C–H 1.47 Å", "log10_prefactor": 13.8}, {"step": "(EtCp)* → cyclo[C(CH2CH2)CHCHCHCH]* + H*", "rev-vdW-DF2": [-0.56, 0.66, 6.9, 7.8, 8.5], "r²SCAN+rVV10": [-0.67, 0.68, 6.7, 7.6, 8.3], "optB88-vdW": [-0.47, 0.73, 6.2, 7.2, 8.0], "RPBE": [-0.12, 0.99, 3.4, 4.9, 6.0], "bonds_at_the_saddle": "C–H 1.56 Å", "log10_prefactor": 13.6}]}, "the_precursor_alone": {"about": "One dose and purge of the precursor on the clean face at 400 °C, in rev-vdW-DF2's simulation.", "gases_given_off_less_taken_up_per_nm2": {"H2(g)": 13, "MoH2(EtCp)2(g)": -1.6}, "left_on_each_nm2": {"CCCHCHCCC*": 2.4, "C2*": 1.9, "C*": 0.47, "CCCHCHCC*": 0.097}, "one_of_its_routes": "MoH2(EtCp)2(g) → Mo(s) + 2 CCCHCHCCC* + 8 H2(g)", "steps": [{"step": "MoH2(EtCp)2(g) → MoH2(EtCp)2*", "values": "as above"}, {"step": "MoH2(EtCp)2* → MoH(EtCp)2* + H*, with no saddle by assumption", "values": "as above"}, {"step": "MoH(EtCp)2* → Mo(EtCp)2* + H*", "values": "as above"}, {"step": "Mo(EtCp)2* → Mo(cyclo[C(CHCH3)CHCHCHCH])(EtCp)* + H*", "values": "as above"}, {"step": "Mo(cyclo[C(CHCH3)CHCHCHCH])(EtCp)* → Mo(EtCp)* + cyclo[C(CHCH3)CHCHCHCH]*", "values": "as above"}, {"step": "Mo(EtCp)* → Mo(cyclo[C(CHCH3)CHCHCHCH])* + H*", "values": "as above"}, {"step": "Mo(cyclo[C(CHCH3)CHCHCHCH])* → Mo* + cyclo[C(CHCH3)CHCHCHCH]*", "values": "as above"}, {"step": "cyclo[C(CHCH3)CHCHCHCH]* → cyclo[C(CHCH2)CHCHCHCH]* + H*", "times": "2", "values": "as above"}, {"step": "cyclo[C(CHCH2)CHCHCHCH]* → cyclo[C(CHCH)CHCHCHCH]* + H*", "times": "2", "values": "as above"}, {"step": "cyclo[C(CHCH)CHCHCHCH]* → cyclo[C(CHC)CHCHCHCH]* + H*", "times": "2", "values": "as above"}, {"step": "cyclo[C(CHC)CHCHCHCH]* → cyclo[C(CC)CHCHCHCH]* + H*", "times": "2", "values": "as above"}, {"step": "cyclo[C(CC)CHCHCHCH]* → CHCHCHCHCCC*", "times": "2", "values": "as above"}, {"step": "CHCHCHCHCCC* → CCHCHCHCCC* + H*", "times": "2", "values": "as above"}, {"step": "CCHCHCHCCC* → CCCHCHCCC* + H*", "times": "2", "values": "as above"}, {"step": "2 H* → H2*, with no saddle by assumption", "times": "8", "values": "as above"}, {"step": "H2* → H2(g)", "times": "8", "values": "as above"}, {"step": "Mo* → Mo(s)", "values": "as above"}]}, "by_thermodynamics": {"about": "Each reactant's most favourable overall reaction by itself or with the film, whatever its rate, among the calculated solids and this network's gases, by rev-vdW-DF2's free energy at 300 °C.", "MoH2(EtCp)2": {"reaction": "27 Mo(s) + MoH2(EtCp)2(g) → 14 Mo2C(s) + 10 H2(g)", "electronic energy, and free energy at 200, 300 and 400 °C with each gas at 1 bar, in eV": {"rev-vdW-DF2": [-7.38, -14.75, -15.79, -16.87], "r²SCAN+rVV10": [-5.66, -13.03, -14.07, -15.15], "optB88-vdW": [-6.74, -14.11, -15.15, -16.23], "RPBE": [-3.72, -11.09, -12.13, -13.21]}, "agreement": "The functionals agree on the sign at 300 °C, where they differ by up to 3.66 eV, or 26% of its mean size."}, "HI": {"reaction": "1/2 Mo(s) + HI(g) → 1/2 MoI2(s) + 1/2 H2(g)", "electronic energy, and free energy at 200, 300 and 400 °C with each gas at 1 bar, in eV": {"rev-vdW-DF2": [-0.92, -0.44, -0.35, -0.26], "r²SCAN+rVV10": [-1.01, -0.53, -0.44, -0.35], "optB88-vdW": [-1.03, -0.55, -0.46, -0.37], "RPBE": [-0.55, -0.06, 0.03, 0.12]}, "agreement": "The functionals disagree on the sign at 300 °C, where they differ by up to 0.49 eV, or 153% of its mean size."}, "H2": "none"}, "decomposition_in_the_gas": {"method": "Single points in Gaussian bases in our DFT code, on PBE0-D3(BJ) structures, for the single steps that a search with the learned potential OrbMol-v2 found likeliest. Saddles have transition-state theory's rates, and bonds that break without one a ceiling, from rejoining at every collision. The rates are for 10 Pa of the vapour in 100 Pa of N2, and are forward ones alone, so less is lost where the products rejoin. Surfaces, chains and routes of several steps aren't counted, and can be far faster. Against 5 measured rates of silanes' and aluminium alkyls' eliminations at high pressure, the rates were off by a mean factor of 18.1 in ωB97M-V, 19.8 in PBE0-D3(BJ) and 86.0 in r²SCAN-D4. As free-energy barriers, in ωB97M-V, 8 differences between them of over 0.2 eV (0.68 on average) were 29% off, and 100% had the right sign. So ωB97M-V missed our pass mark (tenfold, with differences under 50% off and 85% right in sign). No transition metal's rate was checked, nor the slowing at low pressure. These rates aren't in the simulation.", "MoH2(EtCp)2": {"fastest_at_400_°C": "MoH2(EtCp)2 → Mo(EtCp)2 + H2", "doubts": ["Some of these results are doubtful; see the notes after them."], "log10 of a ceiling on the calculated channels' forward rate per second at 200, 300 and 400 °C": {"ωB97M-V": [5.8, 6.7, 6.8], "PBE0-D3(BJ)": [5.5, 6.7, 6.8], "r²SCAN-D4": [5.2, 6.6, 6.8], "ωB97M(2)": [2.7, 5.3, 6.6]}, "notes_on_the_results": {"doubts": ["The fastest channel, MoH2(EtCp)2 → Mo(EtCp)2 + H2, needs a change of spin, so its real rate may be lower by many powers of ten."]}}, "HI": {"fastest_at_400_°C": "HI → H + I", "log10 of a ceiling on the calculated channels' forward rate per second at 200, 300 and 400 °C": {"ωB97M-V": [-24.1, -18.8, -15.0], "PBE0-D3(BJ)": [-24.3, -18.9, -15.1], "r²SCAN-D4": [-24.6, -19.2, -15.3], "ωB97M(2)": [-24.9, -19.4, -15.6], "CCSD(T)": [-25.1, -19.6, -15.7]}}, "H2": {"fastest_at_400_°C": "H2 → 2 H", "log10 of a ceiling on the calculated channels' forward rate per second at 200, 300 and 400 °C": {"ωB97M-V": [-39.8, -31.6, -25.8], "PBE0-D3(BJ)": [-38.0, -30.1, -24.5], "r²SCAN-D4": [-39.4, -31.3, -25.6], "ωB97M(2)": [-39.8, -31.6, -25.8], "CCSD(T)": [-40.2, -31.9, -26.1]}}}}, "simulated_growth": {"about": "Simulated every 25 °C. Growth is the metal's atoms a nm² in the last cycle, and counts from 0.15. It's unlimited, as in chemical vapour deposition, if it's over 30 or if a dose of the precursor by itself still deposits over a quarter as much after 200 to 1,900 s of it, on the shared steps, which lack any traps or routes that this cycle's add. That deposit may then still be changing, by tenfold or more. What one reactant deposits otherwise is named at about that share, and etching is a net loss of the metal. Such rates assume an endless supply of gas. Self-limited growth needn't be saturated, since the cycle may clear the residues that stop a reactant by itself. A window is where growth is self-limited, the metal's share of the deposit is within 9 at.% of the film's, the precursor doesn't go on depositing with its residues, and no foreign solid is named. One is named only if it's favoured at the end of every dose (in unlimited growth, of the precursor's), among the elements and the incomplete set of compounds, nearly all binary, that were calculated. The face also has to hold over one atom a nm² of each of its foreign elements, even if only in whole ligands, so a solid may be favoured within a window too. Of several, the one that gains most for each of its atoms is named, though another may be more stable. Wherever growth passed those tests as self-limited, up to five cycles were also run with the precursor's dose 100 times as long, and likewise with that of any co-reactant with Al or Zn. The precursor's part of a deposit is its metal, and that co-reactant's is all the rest. Unless that part was then under 4.5 atoms a nm², or under 7.5 times the usual growth, whole runs followed with the dose 10 and 100 times as long, and one that swings gives its mean. A rise from one length to the next is steep if each usual dose's length adds over 0.15 atoms a nm², and over a quarter of the usual growth. Growth doesn't count as self-limited where that part passes 45 atoms a nm² (80 for the precursor on a metal, with a co-reactant of Si or B, or with one of Al or Zn where the precursor alone deposits under 0.15) with or after a steep rise, even if it then levels off. Where the hundredfold dose gave under 45, but over 13.5 and over 22.5 times the usual growth, a dose 1,000 times as long was run too, which counts only if its own rise is steep. All those runs start from the clean face, which a longer dose can poison sooner, so a rise can be missed. The amounts are given up to 400 °C, and not for the further runs. All four functionals put every checked deposition from a halide, a carbonyl or RuO4 too far uphill, by about half of its enthalpy's mean size, so a lack of growth, or etching, may be false even where they agree.", "doubt": "As the precursor lands, a ligand already lets go of much of its hold on the metal, so its binding includes that, and its first barriers aren't those of the whole molecule. Whether a search finds such a form is partly chance, and can make similar precursors' binding differ by over 2 eV. The precursor's carbon has no sink in the model's main runs, so any that stays shuts the face, and limits the growth by assumption. A lack of deposition by the precursor alone, or a window's upper end, is therefore no sign that it's stable. In the other limit, if its carbon can also become graphite with no barrier, which may be too easy, the precursor alone first goes on depositing at 200 °C in rev-vdW-DF2. Only bare C atoms and chains become graphite, so any other fragments can jam the face, and delay that by over 100 K. Growth counts as self-limited at 150 to 250 and 450 to 650 °C in RPBE, though it's unlimited at a lower temperature. Only thresholds tell the two apart, so it may still rise in step with the dose. ", "rev-vdW-DF2": {"outcomes": {"50 to 175 °C": "no growth of Mo, with solid MoC favoured", "200 to 375 °C": "no growth of Mo, with solid C favoured", "400 to 650 °C": "no growth of Mo, with solid MoC favoured"}, "°C": [100, 150, 200, 250, 300, 350, 400], "Mo in a cycle": [0, 0, 0, 0, 0, 0, 0], "Mo from the precursor alone, with no sink for its carbon": [0, 0, 0, 0, 0, 0, 0], "Mo from the precursor alone, if its residues can form solids, and its carbon graphite, with no barrier": [0, 0, 0.97, 1.9, 5.7, 57, 470], "C left in broken ligands by its first dose": [24, 24, 25, 25, 25, 24, 22], "at_400_°C_where_the_cycles_give_no_growth": {"left_on_each_nm2": {"I*": 7.1, "C2*": 2.5, "CCCHCHCCC*": 2.0, "C*": 0.53}}}, "r²SCAN+rVV10": {"outcomes": {"50 to 250 °C": "no growth of Mo, with solid MoC favoured", "275 to 350 °C": "no growth of Mo, with solid C favoured", "375 to 650 °C": "no growth of Mo, with solid MoC favoured"}, "°C": [100, 150, 200, 250, 300, 350, 400], "Mo in a cycle": [0, 0, 0, 0, 0, 0, 0], "Mo from the precursor alone, with no sink for its carbon": [0, 0, 0, 0, 0, 0, 0], "Mo from the precursor alone, if its residues can form solids, and its carbon graphite, with no barrier": [0, 0, 0, 1.8, 2.0, 6.0, 48], "C left in broken ligands by its first dose": [23, 24, 24, 25, 25, 24, 22], "at_400_°C_where_the_cycles_give_no_growth": {"left_on_each_nm2": {"I*": 7.1, "C2*": 3.7, "CCCHCHCCC*": 1.6, "C*": 0.3}}}, "optB88-vdW": {"outcomes": {"50 °C": "no growth of Mo, with solid Mo2C favoured", "75 to 175 °C": "no growth of Mo, with solid MoC favoured", "200 to 625 °C": "no growth of Mo, with solid C favoured", "650 °C": "no growth of Mo, with solid MoC favoured"}, "°C": [100, 150, 200, 250, 300, 350, 400], "Mo in a cycle": [0, 0, 0, 0, 0, 0, 0], "Mo from the precursor alone, with no sink for its carbon": [0, 0, 0, 0, 0, 0, 0], "Mo from the precursor alone, if its residues can form solids, and its carbon graphite, with no barrier": [0, 0, 0.41, 1.8, 3.1, 25, 210], "C left in broken ligands by its first dose": [24, 24, 25, 25, 25, 24, 22], "at_400_°C_where_the_cycles_give_no_growth": {"left_on_each_nm2": {"I*": 7.1, "C2*": 1.7, "CCCHCHCCC*": 1.6, "CCCHCHCC*": 0.9}}}, "RPBE": {"°C": [100, 150, 200, 250, 300, 350, 400], "Mo in a cycle": [0.16, 2.1, 0.86, 0.16, 0, 0, 0], "Mo from the precursor alone, with no sink for its carbon": [0.14, 0.048, 0.032, 0, 0, 0, 0], "the same if its residues can form solids": [0.14, 0.021, 0, 7.5, 8.7, 92, 820], "Mo from the precursor alone, if its residues can form solids, and its carbon graphite, with no barrier": [0.024, 46, 110, 440, 5300, 45000, 87000], "atoms a nm² in a cycle with longer doses of MoH2(EtCp)2": {"150 °C, where a longer dose's amounts are still changing": {"times as long": [1, 10, 100], "Mo": [2.1, 8.5, 8.7]}, "175 °C, where a longer dose's amounts are still changing": {"times as long": [1, 10, 100], "Mo": [1.5, 5.3, 6.1]}, "200 °C, where a longer dose's amounts are still changing": {"times as long": [1, 10, 100], "Mo": [0.86, 4.8, 6.3]}, "225 °C, where a longer dose's amounts are still changing": {"times as long": [1, 10, 100], "Mo": [0.48, 2.5, 2.7]}}, "still_changing_in_the_last_cycle": "75 to 100, 150 to 175 and 425 to 475 °C", "C left in broken ligands by its first dose": [15, 13, 13, 13, 14, 14, 12], "at_75_°C_where_the_cycles_give_no_growth": {"left_on_each_nm2": {"H*": 7.5, "I*": 5.6, "CCHCHCC*": 1.6, "C2*": 1.1}, "most_limiting_step": "None was confirmed. Making H2* → H2(g) ten times faster both ways raises the growth a few cycles later from 0.0072 to 0.013, the most of 14 tried that pile up no residue, but that gain fades. Over the last 20 of 200 more cycles the mean growth is 0.00036 with that haste, and 0.00029 without. No other step was followed so long."}}, "rev-vdW-DF2, if every adsorbate crowds every other": {"50 to 225 °C": "no growth of Mo, with solid MoC favoured", "250 to 425 °C": "no growth of Mo, with solid C favoured", "450 to 650 °C": "no growth of Mo, with solid MoC favoured"}, "rev-vdW-DF2, if a metal atom can join or leave the film with one halogen, as at a kink": {"50 to 175 °C": "no growth of Mo, with solid MoC favoured", "200 to 375 °C": "no growth of Mo, with solid C favoured", "400 to 650 °C": "no growth of Mo, with solid MoC favoured"}}, "one_simulated_cycle": {"about": "Cycle 100 of rev-vdW-DF2's simulation at 400 °C, on each nm². Only the largest amounts are given.", "doses": [{"dose": "MoH2(EtCp)2", "gases_given_off_less_taken_up": {"H2(g)": 0.041}, "left_after_its_purge": {"I*": 7.1, "C2*": 2.5, "CCCHCHCCC*": 2.1, "C*": 0.53, "CCCHCHCC*": 0.058}}, {"dose": "HI", "gases_given_off_less_taken_up": {"HI(g)": -56, "H2(g)": 28, "I2(g)": 28, "I(g)": 0.53}, "left_after_its_purge": {"I*": 7.1, "C2*": 2.6, "CCCHCHCCC*": 2.1, "C*": 0.53}}, {"dose": "H2", "gases_given_off_less_taken_up": {"H2(g)": -0.066, "HI(g)": 0.013}, "left_after_its_purge": {"I*": 7.1, "C2*": 2.5, "CCCHCHCCC*": 2.0, "C*": 0.53, "CCCHCHCC*": 0.16}}]}, "simulated_window_up_to_400_°C": {"rev-vdW-DF2": "none", "r²SCAN+rVV10": "none", "optB88-vdW": "none", "RPBE": "none", "agreement": "No functional has one.", "rev-vdW-DF2, if every adsorbate crowds every other": "none", "rev-vdW-DF2, if a metal atom can join or leave the film with one halogen, as at a kink": "none", "self-limited growth, without the window's other conditions": {"rev-vdW-DF2": "none", "r²SCAN+rVV10": "none", "optB88-vdW": "none", "RPBE": "150 to 250 °C"}}}